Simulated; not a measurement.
{"formula": "PaAsS4", "space_group": "C2", "property": "refractive index and optical absorption", "method": {"name": "r²SCAN+rVV10 by independent particles, moved to HSE06's gap, without excitons, local fields, phonons or spin–orbit coupling", "program": "dft", "known_error": "In our tests on 54 crystals with direct gaps over 1.2 eV, it missed the refractive index measured below the gap by 3% on average, while Abbe numbers were about a quarter too high, and absorption near the edge was often only half the measured."}, "notes": ["Local fields would lower the index and the absorption most for light polarised perpendicular to its layers. In our tests on four layered semiconductors, that index less the one within the layers was 0.2 to 0.6 too high, so a large birefringence may be half the real one, and a small one many times too small or of the wrong sign. If p, d or f levels of Pa form a band edge, spin–orbit coupling mixes them, which can brighten a weak or forbidden transition, though not one that parity forbids, and can shrink the spread between polarisations. r²SCAN+rVV10 misplaces the f levels of Pa, so the transitions from or to them are unreliable.", "The onsets share the error of HSE06's gap. In our three tests on gaps that end in an empty f level, HSE06 without spin–orbit coupling lay 0 to 1.1 eV above the measured optical gap.", "Coordinates of k are in the reciprocal axes of the conventional cell.", "The remaining notes are on the crystal's structure and ground state.", "Few compounds of Pa have been made, so a missing competing phase is likelier than usual.", "The gap in r²SCAN+rVV10 is typically 20 to 30% too narrow, by our tests.", "With spin–orbit coupling a gap in r²SCAN+rVV10 is usually too narrow, so it needn't be nearer the real one than the gap without."], "caution": "Some of these results are doubtful; see the notes after them.", "structure": {"cell": {"a": 13.15, "b": 4.02, "c": 6.603, "beta": 119.61}, "sites": [["Pa", "2a", 0, 0, 0], ["As", "2b", 0, 0.6072, 0.5], ["S", "4c", 0.1193, 0.5132, 0.9502], ["S", "4c", 0.1223, 0.9706, 0.4562]], "relaxed_in": "r²SCAN+rVV10", "starting_structure": "a calculated one from the Alexandria database"}, "values": {"refractive_index_at_long_wavelengths": 2.79, "electronic_permittivity": 7.79, "refractive_index_at_589_nm": 3.13, "refractive_index_at_589_nm_by_polarisation": {"nearly perpendicular to the bc plane": 2.69, "along b": 3.11, "at 6° from c": 3.53}, "birefringence_at_long_wavelengths": 0.588, "birefringence_at_589_nm": 0.833, "abbe_number": null, "onset_of_direct_absorption_at_1_per_μm_eV": 2.28, "onset_above_band_gap_eV": 0.2, "onset_of_direct_absorption_at_10_per_μm_eV": 2.73, "direct_absorption_at_589_nm_per_μm": 0, "efficiency_of_an_ideal_solar_cell_0.5_μm_thick_by_direct_absorption_percent": 14.3}, "ground_state": {"method": "r²SCAN+rVV10", "program": "dft", "energy_above_hull_meV_per_atom": 81, "magnetic_order": "none"}, "notes_on_the_results": {"notes": ["Every transition is moved up by 0.67 eV, which makes the least direct gap 2.22 eV, as in HSE06. The band gap in HSE06 is 2.08 eV, and without phonons nothing is absorbed between the two.", "The transition across r²SCAN+rVV10's least direct gap, at the zone-boundary point k = (0.5, 0.5, 0), is forbidden or nearly so: its Kane energy 2|p|²/m is under 0.01 eV. The first transition at that point whose mean Kane energy is 1 eV or more lies 1.42 eV higher.", "Some polarisation reaches 1 per μm at 2.25 eV, and at 2.55 eV all of them do, a spread of 0.31 eV. The first polarisation lies at 4° from c and the last along b, 90° apart.", "Up to 9 eV, the mean ε₂, smoothed by 0.1 eV, has peaks of 11 at 4.4 eV and 11 at 5.3 eV.", "The mean index rises by 0.3893 from 656 to 486 nm, for an Abbe number of 5.5, which doesn't count, since the crystal absorbs at or near those wavelengths.", "Sunlight (AM1.5G) offers 12.9 mA/cm² above the band gap of 2.08 eV, of which a film 500 nm thick on a mirror, with no reflection at its front, absorbs 8.8 by direct transitions. With only the radiative loss of a perfect absorber with that gap, a film's efficiency would be 14.3%.", "Spin–orbit coupling, which is left out, narrows the least direct gap by 0.17 eV, and may move the onsets by as much. The absorption at 589 nm could then be much stronger."]}, "run_times": {"this_property": ["HSE06 single point with band energies (6 atoms, 108 k-points, bands at 7 k-points): 1.7 min on 16 vCPUs (Intel Xeon).", "r²SCAN+rVV10 single point with independent-particle optics (6 atoms, 120 k-points, 60-point k-mesh for the optics, 67 bands, k·p interpolation between the k-points): 18 s on 4 vCPUs (AMD EPYC).", "r²SCAN+rVV10 single point with independent-particle optics (6 atoms, 120 k-points, 1 k-point for the optics, 24 empty bands): 22 s on 4 vCPUs (AMD EPYC).", "Together these used 30 vCPU-minutes."]}}